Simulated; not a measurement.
{"formula": "LaAl6", "space_group": "P4/nbm", "property": "optical response and colour of a metal", "method": {"name": "r²SCAN", "program": "dft", "known_error": "In our tests on 21 metals, its reflectance near 633 nm missed the measured one by 4 percentage points in the median, but by 19 to 28 in copper, TiN and AuAl₂, and in an earlier test by 38 in VN."}, "notes": ["The spectrum is that of independent particles, without local fields or spin–orbit coupling. The free electrons' damping isn't calculated, but taken as 0.1 eV. The transitions between bands are smeared by 0.1 eV, and their lifetimes, which would smooth peaks and dips, are left out.", "A reflectance is a flat surface's at normal incidence, and the colour is that of its mirror reflection in daylight. They and ε are means over polarisations. The film is free-standing and has that mean ε, and the sunlight is AM1.5G. The sphere is far smaller than the wavelength, and a value for a range is a mean over photon energy. The dip is the lowest clear local minimum from 390 to 750 nm, and its place is only rough.", "r²SCAN misplaces the f levels of La, so the transitions from or to them are unreliable.", "The lowest plasmon is taken as the first energy at which ε₁ rises through zero with an ε₂ under 2, or under 5 if that zero is sharp. The strongest peak of energy loss can lie far higher. Over 8 eV ε₁ often grazes zero, so the plasmon can be many eV wide, and another zero could have counted. Its energy hasn't been tested against measurement."], "structure": {"origin_choice": 2, "cell": {"a": 5.998, "c": 8.013}, "sites": [["La", "2c", 0.75, 0.25, 0], ["Al", "4g", 0.25, 0.25, 0.1623], ["Al", "8m", 0.0653, 0.9347, 0.3543]], "relaxed_in": "r²SCAN", "starting_structure": "a guess, made by putting other elements into another crystal's structure, and relaxing or resizing it with learned potentials"}, "values": {"unscreened_plasma_energy_of_free_electrons_eV": 4.1, "least_unscreened_plasma_energy_over_polarisations_eV": 2.33, "polarisation_of_plasmon_and_onset": "across c", "lowest_plasmon_eV": 13.93, "interband_onset_eV": null, "reflectance_percent": {"450 nm": 73, "550 nm": 65, "633 nm": 63, "650 nm": 63}, "permittivity_at_633_nm": {"ε1": -1.8, "ε2": 34}, "dip_in_reflectance": {"wavelength_nm": 640, "reflectance_percent": 63}, "interband_ε2": {"0.5 eV": 56, "0.75 eV": 65, "1 eV": 59, "1.25 eV": 49, "1.5 eV": 41, "2 eV": 33, "3 eV": 18, "5 eV": 5.1}, "plasmonic_quality_−ε1/ε2_at_633_nm": 0.05, "colour_CIELAB": {"L*": 85, "a*": -1, "b*": -6, "C*": 6}, "sunlight_absorbed_by_an_opaque_piece_percent": 32, "daylight_through_a_10_nm_film_percent": 11, "width_of_hyperbolic_range_eV": 0.0, "absorption_of_a_small_sphere_in_water_um2_per_um3": {"400 to 700 nm": 7.8, "700 to 1350 nm": 3.1}, "mean_interband_ε2_from_800_to_2500_nm": 55}, "ground_state": {"method": "r²SCAN", "program": "dft", "energy_above_hull_meV_per_atom": 70, "magnetic_order": "none"}, "notes_on_the_results": {"notes": ["The free electrons' plasma energy is 4.10 eV (4.7 across c and 2.3 along c). The plasmon is given for light polarised across c, where the crystal conducts best. That polarisation's ε₁ first rises through zero at 0.67 eV, but with an ε₂ of 73 that is too damped to count as a plasmon. The lowest zero that is sharp, or has little loss, is the plasmon at 13.93 eV.", "Up to 8 eV, the mean ε₂ of the transitions between bands has a local peak of 67 at 0.8 eV. For light polarised across c, the ε₂ of the transitions between bands is already over 1 at 0.3 eV, the lowest energy that is looked at, so no onset is given. A clear window, in which it stays under 1 just above the plasmon, is looked for only where the plasmon lies under 5 eV.", "At 633 nm, by axis, ε is −7.4 + 36i across c and 9.4 + 29i along c. Depending on the polarisation, it reflects 66% across c and 56% along c, a contrast of 10 points.", "The absorption of a small sphere of it in water has no strong, clear peak between 0.5 and 5 eV, but rises to 60 μm² per μm³ by 5 eV. The sphere's plasmon needs ε₁ near −3.5 and a small ε₂.", "From 0.85 eV to 2.44 eV, ε₁ is negative for one polarisation and positive for another, and that is the widest of several such stretches. But to count as hyperbolic it has to be larger in size than ε₂ in both, and no such range is 0.05 eV wide. Within that stretch it comes nearest at 2.29 eV, where ε is −9.8 + 34i across c and 13 + 44i along c."]}, "run_times": {"this_property": ["r²SCAN single point with independent-particle optics (14 atoms, 200 k-points, 100-point k-mesh for the optics, 139 bands, k·p interpolation between the k-points): 73 s on 4 vCPUs (AMD EPYC)."]}}